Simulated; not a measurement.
{"formula": "Rb2TeOF4", "space_group": "Cmcm", "property": "refractive index and optical absorption", "method": {"name": "r²SCAN by independent particles, moved to HSE06's gap, without excitons, local fields, phonons or spin–orbit coupling", "program": "dft", "known_error": "In our tests on 54 crystals with direct gaps over 1.2 eV, it missed the refractive index measured below the gap by 3% on average, while Abbe numbers were about a quarter too high, and absorption near the edge was often only half the measured."}, "notes": ["If p, d or f levels of Te form a band edge, spin–orbit coupling mixes them, which can brighten a weak or forbidden transition, though not one that parity forbids.", "The onsets share the error of HSE06's gap. In our tests on 19 crystals other than halides to which it gave over 6 eV, HSE06 missed the measured gap, mostly an edge of absorption, by 0.65 eV on average, and was usually too narrow.", "Coordinates of k are in the reciprocal axes of the conventional cell.", "The remaining notes are on the crystal's structure and ground state.", "The gap of a halide in r²SCAN is typically 25 to 35% too narrow, by our tests."], "caution": "Some of these results are doubtful; see the notes after them.", "values": {"refractive_index_at_long_wavelengths": 1.57, "electronic_permittivity": 2.48, "refractive_index_at_589_nm": 1.59, "refractive_index_at_589_nm_by_polarisation": {"along a": 1.6, "along b": 1.58, "along c": 1.59}, "birefringence_at_long_wavelengths": 0.021, "birefringence_at_589_nm": 0.021, "abbe_number": 48, "onset_of_direct_absorption_at_1_per_μm_eV": 6.65, "onset_above_band_gap_eV": 0.08, "onset_of_direct_absorption_at_10_per_μm_eV": 6.77, "direct_absorption_at_589_nm_per_μm": 0, "efficiency_of_an_ideal_solar_cell_0.5_μm_thick_by_direct_absorption_percent": 0.0}, "structure": {"cell": {"a": 6.435, "b": 13.847, "c": 6.902}, "sites": [["Rb", "4c", 0, 0.0578, 0.25], ["Rb", "4c", 0, 0.7428, 0.25], ["Te", "4c", 0, 0.3932, 0.25], ["O", "4c", 0, 0.2636, 0.25], ["F", "16h", 0.2335, 0.3896, 0.042]], "relaxed_in": "r²SCAN", "starting_structure": "a calculated one, made by putting other elements into a structure from the Materials Project or the Crystallography Open Database and relaxing it with the learned potential PET-OMat"}, "ground_state": {"method": "r²SCAN", "program": "dft", "energy_above_hull_meV_per_atom": 0, "magnetic_order": "none"}, "notes_on_the_results": {"notes": ["Every transition is moved up by 1.03 eV, which makes the least direct gap 6.65 eV, as in HSE06. The band gap in HSE06 is 6.57 eV, and without phonons nothing is absorbed between the two.", "The transition across r²SCAN's least direct gap, at a point near k = (0, 1, 0.2), is weak: its Kane energy 2|p|²/m is 0.69 eV, as a mean over polarisations (0.23 along a, 0.00 along b and 1.8 along c). That is summed over the 2 transitions within about 0.03 eV of the lowest. The first transition at that point whose mean Kane energy is 1 eV or more lies 0.82 eV higher.", "The polarisations' onsets lie close together: their spread, from where one reaches 1 per μm to where all do, is 0.04 eV.", "Up to 14 eV, the mean ε₂, smoothed by 0.1 eV, has 5 peaks, of which the lowest in energy and the most prominent are 2.8 at 7.1 eV, 3.6 at 7.7 eV, 2.9 at 9.9 eV and 2.7 at 10.6 eV.", "Spin–orbit coupling, which is left out, narrows the least direct gap by 0.07 eV, and may move the onsets by as much."]}, "run_times": {"this_property": ["HSE06 single point with band energies (16 atoms, 3×3×3 k-mesh, bands at 9 k-points): 16 s on 16 vCPUs (AMD EPYC).", "r²SCAN single point with independent-particle optics (16 atoms, 48 k-points, 133 bands, k·p interpolation between the k-points): 57 s on 4 vCPUs (Intel Xeon).", "r²SCAN single point with independent-particle optics (16 atoms, 48 k-points, 1 k-point for the optics, 40 empty bands): 27 s on 4 vCPUs (Intel Xeon).", "Together these used 9.9 vCPU-minutes."]}}